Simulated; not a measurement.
{"formula": "C6H5K2NaO7", "space_group": "P-1", "property": "surface energy and band edges", "of": {"face": "(0 1 -1)", "termination": "H (out of HC), with half a plane of H4C4O4 at 1.02 Å, O at 1.72 Å, C (out of HC) at 2.07 Å and C at 2.23 Å beneath it as cut"}, "method": {"name": "r²SCAN+rVV10 on a slab", "program": "dft"}, "notes": ["The cut isn't flat, but goes round some atoms.", "The cut breaks 12.9 K–O (2.69 to 2.87 Å) bonds per nm², besides 5.2 K–C (3.18 to 3.30 Å) contacts, for the two new faces together.", "The slab is bare and stoichiometric. A learned potential (PET-OMat) chose its cut and starting positions, from which r²SCAN+rVV10 relaxed it.", "The remaining notes are on the crystal's structure and ground state.", "The gap in r²SCAN+rVV10 is typically 20 to 30% too narrow, by our tests."], "caution": "Some of these results are doubtful; see the notes after them.", "values": {"surface_energy_J_per_m2": null, "ionisation_energy_eV": null, "electron_affinity_eV": null}, "structure": {"cell": {"a": 5.444, "b": 7.608, "c": 11.073, "alpha": 82.37, "beta": 88.73, "gamma": 83.83}, "sites": [["K", "2i", 0.2363, 0.4572, 0.1369], ["K", "2i", 0.2511, 0.635, 0.4129], ["Na", "2i", 0.2481, 0.1289, 0.4038], ["H", "2i", 0.0084, 0.8225, 0.8172], ["H", "2i", 0.0419, 0.1187, 0.8671], ["H", "2i", 0.2643, 0.0016, 0.9697], ["H", "2i", 0.2761, 0.7025, 0.8853], ["H", "2i", 0.3482, -0.0253, 0.192], ["C", "2i", 0.2041, 0.7845, 0.8023], ["C", "2i", 0.2392, 0.0775, 0.8785], ["C", "2i", 0.2374, 0.6733, 0.6962], ["C", "2i", 0.2709, 0.0563, 0.656], ["C", "2i", 0.3333, 0.9546, 0.7839], ["C", "2i", 0.3759, 0.2429, 0.8767], ["O", "2i", 0.0493, 0.0673, 0.6227], ["O", "2i", 0.0462, 0.6206, 0.6553], ["O", "2i", 0.2623, 0.3783, 0.9138], ["O", "2i", 0.3999, 0.7667, 0.1588], ["O", "2i", 0.4071, 0.0912, 0.2023], ["O", "2i", 0.4415, 0.1222, 0.5933], ["O", "2i", 0.452, 0.6426, 0.654]], "relaxed_in": "r²SCAN+rVV10", "starting_structure": "a measured one from the Crystallography Open Database", "slab": {"atoms": 84, "thickness_A": 11.7, "surface_cell": {"a": 5.44, "b": 14.24, "gamma": 94.3}}}, "ground_state": {"method": "r²SCAN+rVV10", "program": "dft", "energy_above_hull_meV_per_atom": 104, "magnetic_order": "none"}, "notes_on_the_results": {"notes": ["More than 3.5 Å below the face, neighbouring atoms move 0.5 Å against each other as the slab relaxes, so it may no longer be a piece of this crystal. So its figures are unreliable, and none is given as a value."], "on_the_method": {"known_error": "None applies, since it gives no value."}}, "run_times": {"this_property": ["The learned potential PET-OMat, first guess at the structure, which DFT may not use (42 atoms): 16 s on 4 vCPUs (Intel Xeon).", "The learned potential PET-OMat, screening and relaxations of candidate slabs, 3 runs (at most 128 atoms): from 4.2 min (1 face) to 18 min (12 faces) on 16 vCPUs, summing to 27 min.", "r²SCAN+rVV10 relaxation in a fixed cell, 5 runs (cell with vacuum): from 10 s (42 atoms, 9 k-points, 7 steps) to 56 s (126 atoms, 6 k-points, 8 steps) on 16 vCPUs, summing to 2.7 min.", "r²SCAN+rVV10 single point, 10 runs: from 8 s (42 atoms, 6 k-points, cell with vacuum) to 87 s (84 atoms, 8 k-points, cell with vacuum) on 16 vCPUs, summing to 4.3 min.", "r²SCAN+rVV10 single point with band energies, 4 runs: from 4 s (42 atoms, 18 k-points, bands at 1 k-point) to 78 s (126 atoms, 8 k-points, bands at 22 k-points, cell with vacuum) on 16 vCPUs, summing to 2.2 min.", "HSE06 single point with band energies (42 atoms, 18 k-points, bands at 4 k-points): 33 s on 16 vCPUs (AMD EPYC).", "HSE06 single point, 2 runs (6 k-points, cell with vacuum): 37 s (42 atoms) and 1.9 min (84 atoms) on 16 vCPUs (Intel Xeon).", "Together these used 10 vCPU-hours.", "These runs were for 3 cuts of its faces together."]}}